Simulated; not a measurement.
{"formula": "Ti2Rh9Zn", "space_group": "P4/mmm", "property": "optical response and colour of a metal", "method": {"name": "r²SCAN", "program": "dft", "known_error": "In our tests on 21 metals, its reflectance near 633 nm missed the measured one by 4 percentage points in the median, but by 19 to 28 in copper, TiN and AuAl₂, and in an earlier test by 38 in VN."}, "notes": ["The spectrum is that of independent particles, without local fields or spin–orbit coupling. The free electrons' damping isn't calculated, but taken as 0.1 eV. The transitions between bands are smeared by 0.1 eV, and their lifetimes, which would smooth peaks and dips, are left out.", "A reflectance is a flat surface's at normal incidence, and the colour is that of its mirror reflection in daylight. They and ε are means over polarisations. The film is free-standing and has that mean ε, and the sunlight is AM1.5G. The sphere is far smaller than the wavelength, and a value for a range is a mean over photon energy. The dip is the lowest clear local minimum from 390 to 750 nm, and its place is only rough.", "The lowest plasmon is taken as the first energy at which ε₁ rises through zero with an ε₂ under 2, or under 5 if that zero is sharp. The strongest peak of energy loss can lie far higher. Over 8 eV ε₁ often grazes zero, so the plasmon can be many eV wide, and another zero could have counted. Its energy hasn't been tested against measurement."], "structure": {"cell": {"a": 3.807, "c": 11.478}, "sites": [["Ti", "2g", 0, 0, 0.3293], ["Rh", "1c", 0.5, 0.5, 0], ["Rh", "2e", 0, 0.5, 0.5], ["Rh", "2h", 0.5, 0.5, 0.3348], ["Rh", "4i", 0, 0.5, 0.1678], ["Zn", "1a", 0, 0, 0]], "relaxed_in": "r²SCAN", "starting_structure": "a calculated one from the Alexandria database"}, "values": {"unscreened_plasma_energy_of_free_electrons_eV": 5.1, "least_unscreened_plasma_energy_over_polarisations_eV": 4.43, "polarisation_of_plasmon_and_onset": "across c", "lowest_plasmon_eV": 9.73, "interband_onset_eV": null, "reflectance_percent": {"450 nm": 66, "550 nm": 66, "633 nm": 69, "650 nm": 69}, "permittivity_at_633_nm": {"ε1": -13, "ε2": 37}, "dip_in_reflectance": {"wavelength_nm": 510, "reflectance_percent": 62}, "interband_ε2": {"0.5 eV": 92, "0.75 eV": 64, "1 eV": 71, "1.25 eV": 59, "1.5 eV": 50, "2 eV": 36, "3 eV": 26, "5 eV": 6.4}, "plasmonic_quality_−ε1/ε2_at_633_nm": 0.34, "colour_CIELAB": {"L*": 85, "a*": 3, "b*": 1, "C*": 3}, "sunlight_absorbed_by_an_opaque_piece_percent": 30, "daylight_through_a_10_nm_film_percent": 13, "width_of_hyperbolic_range_eV": 0.0, "absorption_of_a_small_sphere_in_water_um2_per_um3": {"400 to 700 nm": 8.4, "700 to 1350 nm": 2.6}, "mean_interband_ε2_from_800_to_2500_nm": 65}, "ground_state": {"method": "r²SCAN", "program": "dft", "energy_above_hull_meV_per_atom": 29, "magnetic_order": "none"}, "notes_on_the_results": {"notes": ["The free electrons' plasma energy is 5.10 eV (5.4 across c and 4.4 along c). The plasmon is given for light polarised across c, where the crystal conducts best. With the transitions between bands, the lowest plasmon lies at 9.73 eV, where that polarisation's ε₁ rises through zero and ε₂, with the free electrons' part, is 1.8.", "For light polarised across c, the ε₂ of the transitions between bands is already over 1 at 0.3 eV, the lowest energy that is looked at, so no onset is given. A clear window, in which it stays under 1 just above the plasmon, is looked for only where the plasmon lies under 5 eV.", "The absorption of a small sphere of it in water has no strong, clear peak between 0.5 and 5 eV, but rises to 70 μm² per μm³ by 5 eV. The sphere's plasmon needs ε₁ near −3.5 and a small ε₂."]}, "run_times": {"this_property": ["r²SCAN single point with independent-particle optics (12 atoms, 384 k-points, 192-point k-mesh for the optics, 205 bands, k·p interpolation between the k-points): 2.0 min on 4 vCPUs (AMD EPYC)."]}}